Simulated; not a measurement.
{"formula": "MgZnTe2", "space_group": "I-42d", "property": "Raman spectrum", "method": {"name": "harmonic modes at Γ, from force constants by displacements in r²SCAN+rVV10, and Born charges and Raman tensors by perturbation theory in r²SCAN, with Placzek's formula for a powder's areas at 532 nm and 300 K, off resonance", "program": "The DFT code, with our own scripts for the modes, their symmetries and their areas", "known_error": "In our tests on 40 insulators, half of 110 measured Raman lines were met within 1.4%, and nine in ten within 7%; the line of largest area was the one that is measured strongest in 8 of 10 crystals (whose spectra we took from memory), and no efficiency was set against a measured one."}, "notes": ["Strongest means of largest area. Widths aren't calculated, and a narrow line may stand taller.", "Only a few kinds of bond are examined in naming a mode's motion, so it may also stretch others.", "The values leave out spin–orbit coupling.", "The remaining notes are on the crystal's structure and ground state.", "The gap in r²SCAN+rVV10 is typically 20 to 30% too narrow, by our tests.", "With spin–orbit coupling a gap in r²SCAN+rVV10 is usually too narrow, so it needn't be nearer the real one than the gap without."], "caution": "Some of these results are doubtful; see the notes after them.", "structure": {"cell": {"a": 6.289, "c": 12.42}, "sites": [["Mg", "4a", 0, 0, 0], ["Zn", "4b", 0, 0, 0.5], ["Te", "8d", 0.2686, 0.25, 0.125]], "relaxed_in": "r²SCAN+rVV10", "starting_structure": "a calculated one from the Alexandria database"}, "values": {"lines_allowed_by_symmetry": 13, "strongest_line_cm-1": 74, "strongest_line_percent_of_area": 55, "strongest_line_efficiency_1e-9_per_cm_per_sr": 82, "total_efficiency_1e-9_per_cm_per_sr": 150, "lines": [{"frequency_cm-1": 55, "symmetry": "E", "area_percent_of_strongest": "<1", "kinetic_energy_and_motion": "Te 68%, Zn 23%"}, {"frequency_cm-1": 70, "symmetry": "B2", "area_percent_of_strongest": 31, "kinetic_energy_and_motion": "Te 64%, Zn 25%"}, {"frequency_cm-1": 72, "symmetry": "B1", "area_percent_of_strongest": 11, "kinetic_energy_and_motion": "Te 61%, Zn 28%"}, {"frequency_cm-1": 74, "symmetry": "E", "area_percent_of_strongest": 100, "kinetic_energy_and_motion": "Te 71%, Zn 23%"}, {"frequency_cm-1": 124, "symmetry": "A1", "area_percent_of_strongest": 3, "kinetic_energy_and_motion": "Te 100%"}, {"frequency_cm-1": 167, "symmetry": "E", "area_percent_of_strongest": 6, "kinetic_energy_and_motion": "Zn 75%, Te 24%; stretches Zn–Te"}, {"frequency_cm-1": 170, "symmetry": "E", "area_percent_of_strongest": 1, "kinetic_energy_and_motion": "Zn 59%, Te 41%; stretches Zn–Te"}, {"frequency_cm-1": 175, "symmetry": "B2", "area_percent_of_strongest": 1, "kinetic_energy_and_motion": "Zn 56%, Te 44%; stretches Zn–Te"}, {"frequency_cm-1": 176, "symmetry": "B1", "area_percent_of_strongest": 13, "kinetic_energy_and_motion": "Zn 68%, Te 32%; stretches Zn–Te"}, {"frequency_cm-1": 242, "symmetry": "B2", "area_percent_of_strongest": 2, "kinetic_energy_and_motion": "Mg 82%, Te 18%; stretches Mg–Te"}, {"frequency_cm-1": 249, "symmetry": "E", "area_percent_of_strongest": 5, "kinetic_energy_and_motion": "Mg 86%; stretches Mg–Te"}, {"frequency_cm-1": 256, "symmetry": "E", "area_percent_of_strongest": 2, "kinetic_energy_and_motion": "Mg 91%; stretches Mg–Te"}, {"frequency_cm-1": 263, "symmetry": "B1", "area_percent_of_strongest": 6, "kinetic_energy_and_motion": "Mg 89%; stretches Mg–Te"}], "optical_modes_by_where_symmetry_allows_them": {"Raman": "A1 + 3B1", "Raman and infrared": "3B2 + 6E", "neither Raman nor infrared": "2A2"}, "mean_electronic_permittivity": 6.21}, "ground_state": {"method": "r²SCAN+rVV10", "program": "dft", "energy_above_hull_meV_per_atom": 16, "magnetic_order": "none"}, "notes_on_the_results": {"notes": ["With a least direct gap of only 2.44 eV in r²SCAN+rVV10, the Raman strengths are rough, and in our test a gap of 1.2 eV gave ZnO the wrong strongest line. They grow fast as a gap narrows, so any error in the gap shows in them, and a laser of 2.33 eV that is near the real gap, or above it, gives other strengths, by resonance.", "Polar modes are given at their transverse frequencies, with only the Raman area that is scattered within about 15 cm⁻¹ of those. Their longitudinal and oblique waves scatter at other frequencies, up to 282 cm⁻¹, and are left out of the lines, the total and the shares.", "A separate calculation of its harmonic spectrum, by frozen waves, found no imaginary mode at its own wavevectors."]}, "run_times": {"this_property": ["r²SCAN+rVV10 finite-difference Γ-point phonons with their ground state (8 atoms, 75 k-points): 37 s on 16 vCPUs (AMD EPYC).", "r²SCAN DFPT permittivity and Born charges with their ground state (8 atoms, 75 k-points, further k-points of its own for the field's response): 21 s on 16 vCPUs (AMD EPYC).", "r²SCAN DFPT Raman tensors and χ⁽²⁾ with their ground state (8 atoms, 4×4×4 k-mesh, 6×6×6 k-mesh for the density and further k-points of its own for the field's response): 91 s on 16 vCPUs (AMD EPYC).", "Together these used 40 vCPU-minutes."]}}